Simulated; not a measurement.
{"formula": "CdInPS", "space_group": "R3m", "property": "Bader charges", "method": {"name": "r²SCAN+rVV10, with Bader's analysis of the density", "program": "our DFT code", "known_error": "In our tests on over 100 crystals, our DFT code's and VASP's mean charges of an element differed by 0.01 e in the median, and by about 0.3 e at most, in perchlorates, where our DFT code's match a calculation with all the electrons."}, "notes": ["A Bader charge is not an oxidation state: in a salt it's usually smaller, and in an alloy it also counts how the atoms share the space.", "Our own script averages the atoms' charges, and gives any maximum of the density on a bond between two like atoms of a non-metal or metalloid to those atoms.", "The remaining notes are on the crystal's structure and ground state.", "The gap in r²SCAN+rVV10 is typically 20 to 30% too narrow, by our tests."], "values": {"mean_charges_e": {"Cd": 0.84, "In": 1.05, "P": -0.94, "S": -0.96}, "mean_basin_volumes_Å3": {"Cd": 21.2, "In": 20.9, "P": 29.7, "S": 29.4}}, "structure": {"cell": {"a": 4.146, "c": 20.379}, "sites": [["Cd", "3a", 0, 0, 0], ["In", "3a", 0, 0, 0.4965], ["P", "3a", 0, 0, 0.1241], ["S", "3a", 0, 0, 0.6206]], "relaxed_in": "r²SCAN+rVV10", "starting_structure": "a calculated one, made by putting other elements into a structure from the Materials Project or the Crystallography Open Database and relaxing it with the learned potential PET-OMat"}, "ground_state": {"method": "r²SCAN+rVV10", "program": "our DFT code", "energy_above_hull_meV_per_atom": 12, "magnetic_order": "none"}, "run_times": {"this_property": ["Our DFT code, r²SCAN+rVV10 single point with Bader charges (4 atoms, 392 k-points): 8 s on 4 vCPUs (AMD EPYC)."]}}